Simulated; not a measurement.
{"formula": "Ba2YCu3O7", "space_group": "Pmmm", "property": "relaxed structure and ground state", "method": {"name": "r²SCAN+D3", "program": "dft", "in_general": "The crystal is relaxed with density functional theory in a plane-wave PAW code, using r²SCAN+D3, with spin. That is r²SCAN, a meta-GGA functional, with the D3(BJ) correction for dispersion forces. DFT starts from a learned potential's guess (PET-MAD or PET-OMat) where that lies near the starting structure, and from the starting structure too where the guess goes far. A few collinear magnetic orders are tried wherever a moment survives, and the relaxation keeps the starting symmetry unless such an order lowers it. All this is at 0 K, for perfectly ordered crystals, without zero-point energy, spin–orbit coupling or a Hubbard U. D3 adds an attraction between pairs of atoms, whose strength goes by their elements and their numbers of neighbours. It is used with Becke–Johnson damping and without its three-body term. D4 has one, but its pair terms differ too, since they depend on charges and have other fitted numbers. In the binding between layers, chains or molecules, that difference outweighed the triples in about half of 38 crystals that we compared. For some elements the pairs' strength can change abruptly with the number of neighbours, which put steps of up to 75 meV per atom in the energies of their measured crystals as we scaled the cells. Such steps turned up with Cr, Mn, Fe, Co, Ni, Ge, Mo, Tc, Ru, Pd, In, Sn, W, Re, Tl and Pb, though seldom with some of them.", "caveats": ["The ground state's runs didn't search the filling of the open d or f shell, so a state of lower energy, perhaps with a gap, may have been missed."]}, "structure": {"cell": {"a": 3.807, "b": 3.858, "c": 11.561}, "sites": [["Ba", "2q", 0, 0, 0.318], ["Y", "1a", 0, 0, 0], ["Cu", "1h", 0.5, 0.5, 0.5], ["Cu", "2t", 0.5, 0.5, 0.146], ["O", "1d", 0.5, 0, 0.5], ["O", "2r", 0, 0.5, 0.1226], ["O", "2s", 0.5, 0, 0.1228], ["O", "2t", 0.5, 0.5, 0.3403]], "relaxed_in": "r²SCAN+D3", "starting_structure": "a measured one from the Crystallography Open Database", "before_relaxation": {"space_group": "Pmmm", "cell": {"a": 3.814, "b": 3.881, "c": 11.639}, "sites": [["Ba", "2q", 0, 0, 0.3173], ["Y", "1a", 0, 0, 0], ["Cu", "1h", 0.5, 0.5, 0.5], ["Cu", "2t", 0.5, 0.5, 0.1455], ["O", "1d", 0.5, 0, 0.5], ["O", "2r", 0, 0.5, 0.1225], ["O", "2s", 0.5, 0, 0.123], ["O", "2t", 0.5, 0.5, 0.3412]]}}, "values": {"volume_Å3_per_atom": 13.06, "density_g_per_cm3": 6.51, "formation_energy_eV_per_atom": -2.088, "band_gap_eV": 0.0, "magnetic_order": "antiferromagnetic", "net_spin_moment_μB_per_formula_unit": 0.0, "largest_atomic_spin_moment_μB": 0.4}, "measured": ["Measured at an unlisted temperature: a = 3.814 Å, b = 3.881 Å and c = 11.639 Å (Capponi et al., Europhysics Letters (EPL), 1987; COD 1001455). The relaxed volume is 1.4% smaller. In the measured cell, the relaxed fractional coordinates put every atom within 0.01 Å of its measured place."], "notes_on_the_results": {"notes": ["Relaxed Ba₂YCu₃O₇: space group Pmmm, 13 atoms in the primitive cell, 13.06 Å³ per atom, 6.51 g/cm³", "Neighbours: Ba has 10 O at 2.72 to 2.97 Å. Y has 8 O (4 at 2.37 and 4 at 2.39 Å) [YO₈ cube]. Cu1 has 4 O (2 at 1.85 and 2 at 1.93 Å) [CuO₄ square]. Cu2 has 5 O (2 at 1.92, 2 at 1.95 and 1 at 2.25 Å) [CuO₅ square pyramid]. O1 has 2 Cu at 1.93 Å (180° apart) and 4 Ba at 2.84 Å. O2 and O3 have 2 Cu at 1.92 to 1.95 Å (164° apart), 2 Y at 2.37 to 2.39 Å and 2 Ba at 2.95 to 2.97 Å. O4 has 2 Cu at 1.85 and 2.25 Å (180° apart) and 4 Ba at 2.72 Å. The shortest Y–Cu distance is 3.19 Å, Ba–Cu 3.36 Å, Cu–Cu 3.38 Å, Ba–Y 3.68 Å, Ba–Ba 3.81 Å and Y–Y 3.81 Å.", "Formation energy: −2.088 eV per atom, from bcc Ba (space group Im-3m), hcp Y (space group P6_3/mmc, ferromagnetic in r²SCAN+D3, unlike the real metal; the moments lower it by about 40 meV per atom), fcc Cu (space group Fm-3m) and O₂ molecules.", "Magnetism: antiferromagnetic, with no net moment. Spins are opposed in all of the Cu2–Cu2 pairs at 3.38 Å and in all at 3.81 Å. The pairs that O bridges at over 140° are Cu–O–Cu at 3.81 Å (164°) and 3.86 Å (164°), all opposed. The moments within atomic spheres, whose radii are about 0.4 of each atom's shortest bond and so grow with it, are Cu2 ±0.40 μB.", "This is the lowest state found from 12 collinear starts. On the structure relaxed from parallel spins, rougher runs with fewer k-points give the states these energies in meV per magnetic atom, by the share of Cu2–Cu2 pairs that are opposed: this order (all at 3.38 Å, all at 3.80 Å, all at 3.86 Å and none at 8.18 Å), −30; none at 3.38 Å, all at 3.80 Å, all at 3.86 Å and all at 8.18 Å, −24; none at 3.38 Å, all at 3.80 Å, all at 3.86 Å and none at 8.18 Å, −23; parallel (0.1 μB on Cu), 0. With each relaxed and with the full k-points, this state lies 25 meV per magnetic atom below the state without moments. The list leaves out the state without moments, which lies at +4.0. The atoms that count as magnetic here are 2/3 of the Cu.", "Band gap (r²SCAN+D3): none, so it is a metal. The density of states at the Fermi level, averaged over about 0.1 eV, is 0.19 per eV per atom."]}, "run_times": {"this_calculation": ["r²SCAN+D3 single point, 9 runs (13 atoms): from 7 s (120 k-points, light settings) to 41 s (120 k-points, spin-polarised, light settings) on 4 vCPUs, summing to 3.5 min.", "r²SCAN+D3 single point, 12 runs (spin-polarised): from 8 s (26 atoms, 64 k-points, light settings) to 76 s (13 atoms, 486 k-points) on 16 vCPUs, summing to 5.3 min.", "r²SCAN+D3 relaxation, 3 runs (spin-polarised): from 17 s (13 atoms, 240 k-points, 5 steps) to 34 s (13 atoms, 240 k-points, 6 steps) on 16 vCPUs (AMD EPYC), summing to 78 s.", "r²SCAN+D3 single point with band energies (26 atoms, 243 k-points, bands at 110 k-points, spin-polarised): 38 s on 16 vCPUs (AMD EPYC).", "s-dftd3, D3 dispersion energies at several volumes (13 atoms): 1 s on 4 vCPUs (AMD EPYC).", "Together these used 2.2 vCPU-hours."]}}